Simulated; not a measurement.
{"formula": "SrZr4(AsO4)6", "space_group": "R-3", "property": "Seebeck coefficient against doping and temperature", "of": {"carriers": "electrons"}, "method": {"name": "Boltzmann equation at a constant relaxation time, on r²SCAN's bands with spin–orbit coupling", "program": "The DFT code and BoltzTraP2 26.3.1", "known_error": "In our only tests with gaps over 1 eV in r²SCAN, on three oxides and TiCoSb, whose gaps reach 2.2 eV, it fell short of all 14 measured coefficients, typically by a third. Our checks add no k-points between the lines that a note describes, so a value can occasionally be off by several times what they show, above all where many bands cross near an edge, as in a supercell."}, "notes": ["Each mass is that of one parabolic band with as many electrons and the same conductivity or Seebeck coefficient.", "The values without an axis are for grains of all orientations side by side.", "While one sign of carrier conducts, the coefficient depends on how the relaxation time changes with energy, and not on its length. The second set of values has scattering in proportion to the density of states, which in doped crystals missed measurements by more, nearly always falling short, and sometimes had the wrong sign.", "The highest power factor is sought among the dopings of 10¹⁷ to 10²¹ per cm³ that give the coefficient the carriers' own sign, and leave the Fermi level within 0.5 eV of the gap.", "Doping only moves the Fermi level in the static crystal's bands, which is crude at 10²¹ per cm³. Phonon drag and polarons are left out, and whether the crystal can be so doped or so heated isn't calculated.", "The remaining notes are on the crystal's structure and ground state.", "The gap in r²SCAN is typically 20 to 30% too narrow, by our tests."], "structure": {"cell": {"a": 8.992, "c": 24.056}, "sites": [["Sr", "3a", 0, 0, 0], ["Zr", "6c", 0, 0, 0.1469], ["Zr", "6c", 0, 0, 0.3561], ["As", "18f", 0.0073, 0.287, 0.7477], ["O", "18f", 0.0131, 0.1811, 0.0862], ["O", "18f", 0.0019, 0.8111, 0.192], ["O", "18f", 0.0727, 0.2191, 0.4016], ["O", "18f", 0.0805, 0.216, 0.696]], "relaxed_in": "r²SCAN", "starting_structure": "a calculated one from the Materials Project"}, "values": {"net_doping_per_cm3": [1e+18, 1e+19, 1e+20, 1e+21], "seebeck_coefficient_microvolt_per_K": {"300 K": [-684, -486, -287, -87], "600 K": [-743, -545, -346, -152], "900 K": [-778, -580, -381, -185]}, "seebeck_coefficient_with_scattering_by_density_of_states_microvolt_per_K": {"300 K": [-667, -469, -270, -76], "600 K": [-748, -549, -352, -167], "900 K": [-793, -595, -397, -205]}, "seebeck_coefficient_by_axis_microvolt_per_K": {"a": {"300 K": [-680, -481, -282, -79], "600 K": [-736, -538, -340, -144], "900 K": [-771, -572, -374, -177]}, "c": {"300 K": [null, null, null, -175], "600 K": [-812, -613, -414, -209], "900 K": [-832, -634, -435, -233]}}, "conductivity_over_relaxation_time_1e18_per_ohm_m_s": {"300 K": [0.007, 0.07, 0.68, 5.0], "600 K": [0.0044, 0.044, 0.43, 3.6], "900 K": [0.0034, 0.034, 0.34, 3.0]}, "conductivity_over_relaxation_time_by_axis_1e18_per_ohm_m_s": {"a": {"300 K": [0.01, 0.1, 0.97, 6.8], "600 K": [0.006, 0.06, 0.58, 4.8], "900 K": [0.0045, 0.045, 0.45, 3.9]}, "c": {"300 K": [null, null, null, 1.2], "600 K": [0.0012, 0.012, 0.12, 1.2], "900 K": [0.0012, 0.012, 0.12, 1.2]}}, "fermi_level_above_the_conduction_band_bottom_eV": {"300 K": [-0.16, -0.1, -0.04, 0.03], "600 K": [-0.37, -0.25, -0.13, 0.01], "900 K": [-0.59, -0.41, -0.23, -0.03]}, "conductivity_mass_in_electron_masses": {"300 K": [4.0, 4.0, 4.2, 5.7], "600 K": [6.4, 6.4, 6.6, 7.9], "900 K": [8.2, 8.2, 8.3, 9.3]}, "seebeck_mass_in_electron_masses": {"300 K": [4.4, 4.4, 4.3, 3.0], "600 K": [3.5, 3.5, 3.4, 3.1], "900 K": [3.0, 3.0, 3.0, 2.8]}, "highest_power_factor_over_relaxation_time_1e10_W_per_m_K2_s": {"300 K": 7.0, "600 K": 8.7, "900 K": 10}, "doping_at_that_power_factor_per_cm3": {"300 K": 3e+20, "600 K": 6e+20, "900 K": 1e+21}, "seebeck_coefficient_at_that_power_factor_microvolt_per_K": {"300 K": -193, "600 K": -190, "900 K": -188}, "gap_of_these_bands_eV": 5.16}, "ground_state": {"method": "r²SCAN", "program": "dft", "energy_above_hull_meV_per_atom": 0, "magnetic_order": "none"}, "notes_on_the_results": {"notes": ["The bands have a gap of 5.16 eV, against a gap of 5.16 eV without spin–orbit coupling.", "Within 0.3 eV of their bottom, the conduction bands have minima at a point near k = (0.67, −0.35, 0.46) (2 valleys), at the zone-boundary point k = (0, 0, 1.5) (one valley, 0.03 eV higher), at the zone-boundary point k = (0, 0.5, 1) (3 valleys, 0.12 eV higher) and at the zone-boundary point k = (0, 0.5, 1) (3 valleys, 0.30 eV higher). Here k is in the reciprocal axes of the conventional cell. Valleys with a barrier of under 15 meV between them count as one. Where two bands cross, the interpolation can make the crossing look like a valley.", "The sums count the calculated bands' states within 1.2 eV of the band edges, with BoltzTraP2's limit on the Fermi function's argument (fd._FD_XMAX) set to 60. For the second set, our script finds the mean squared velocity at each energy in bins of 0.005 meV, on up to eight randomly shifted k-meshes.", "BoltzTraP2 interpolated the bands from 131 k-points that symmetry leaves distinct, and misses further points near the edges by about 3 meV. The crystal's lattice planes lie up to 8.0 Å apart, so each k-point near a band edge was put on a line of 12 across the zone, at right angles to those planes. As a check, the sums were repeated with lines of half as many, and with a Fourier series that is smoother from one line to the next, each time with other random shifts. That changes the given tables of Seebeck coefficients and conductivities by 4% or less, with a coefficient's size taken as at least 86 μV/K and at most 500. Any that it changes by over 5%, or doesn't give, is null, as is an axis's coefficient wherever its conductivity is. So is any mass or power factor that rests on one, or itself changes by over 10%, or whose best doping isn't settled."]}, "run_times": {"this_property": ["r²SCAN+SOC single point with band energies, 2 runs (35 atoms, 16 k-points): 29 s (bands at 15 k-points) and 74 s (bands at 46 k-points) on 16 vCPUs (AMD EPYC).", "r²SCAN+SOC single point with band energies (35 atoms, 16 k-points, bands at 108 k-points): 4.7 min on 16 vCPUs (Intel Xeon).", "BoltzTraP2, band interpolation and Boltzmann transport, 3 runs (35 atoms, 40 bands): from 30 s (66 irreducible k-points) to 33 s (131 irreducible k-points) on 4 vCPUs (Intel Xeon), summing to 94 s.", "BoltzTraP2, band interpolation and search for valleys (35 atoms, 40 bands, 29 irreducible k-points): 3 s on 4 vCPUs (AMD EPYC).", "Together these used 1.8 vCPU-hours."]}}